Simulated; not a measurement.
{"formula": "Ba3Ga4Sn7", "space_group": "C2/m", "property": "Bader charges", "method": {"name": "r²SCAN, with Bader's analysis of the density", "program": "our DFT code", "known_error": "In our tests on over 100 crystals, our DFT code's and VASP's mean charges of an element differed by 0.01 e in the median, and by about 0.3 e at most, in perchlorates, where our DFT code's match a calculation with all the electrons."}, "notes": ["Sites are numbered by element in the order of the structure's list, and are given only where an element's atoms differ by 0.05 e or more.", "A Bader charge is not an oxidation state: in a salt it's usually smaller, and in an alloy it also counts how the atoms share the space.", "Our own script averages the atoms' charges, and gives any maximum of the density on a bond between two like atoms of a non-metal or metalloid to those atoms.", "Electrons between the atoms, as in an electride, count as an atom's unless the density has a maximum there.", "The values leave out spin–orbit coupling.", "The remaining notes are on the crystal's structure and ground state.", "r²SCAN puts grey tin, the reference for Sn, about 0.1 eV per atom too far below white tin, the metal (against the real difference in Mehl et al., arXiv:2010.07168). So a metal's formation energy can be about 0.1 eV too high for each Sn atom, as our fit to measured intermetallics also finds, with a wide scatter. That changes its energy above the hull only where elemental Sn is a competing phase."], "values": {"mean_charges_e": {"Ba": 1.23, "Ga": -0.27, "Sn": -0.37}, "charges_of_unlike_sites_e": {"Sn1": -0.13, "Sn2": -0.39, "Sn3": -0.46, "Sn4": -0.39}, "mean_basin_volumes_Å3": {"Ba": 27.8, "Ga": 23.7, "Sn": 31.4}}, "structure": {"cell": {"a": 18.579, "b": 4.896, "c": 10.567, "beta": 124.16}, "sites": [["Ba", "2a", 0, 0, 0], ["Ba", "4i", 0.3194, 0, 0.3106], ["Ga", "4i", 0.1483, 0, 0.8781], ["Ga", "4i", 0.3313, 0, 0.702], ["Sn", "2c", 0, 0, 0.5], ["Sn", "4i", 0.1562, 0, 0.4188], ["Sn", "4i", 0.3308, 0, 0.9644], ["Sn", "4i", 0.4922, 0, 0.7206]], "relaxed_in": "r²SCAN", "starting_structure": "a calculated one from the Alexandria database"}, "ground_state": {"method": "r²SCAN", "program": "our DFT code", "energy_above_hull_meV_per_atom": 96, "magnetic_order": "none"}, "run_times": {"this_property": ["Our DFT code, r²SCAN single point with Bader charges (14 atoms, 240 k-points): 21 s on 16 vCPUs (AMD EPYC)."]}}